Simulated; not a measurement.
{"film": "amorphous In–Ga–Zn oxide (In:Ga:Zn = 1:4:1)", "defect": "one H in an oxygen vacancy", "method": "Plane-wave PAW DFT in VASP 6.6.1, with the potentials In_d, Ga_d_GW, Zn, O and H, at 450 eV, in a periodic amorphous cell of about 72 metal atoms, made self-consistent at the one k-point (¼, ¼, ¼). Each run begins with a rough one in PBEsol, which in a charged cell gives a BRMIX warning, as it starts from neutral atoms. Every run is a single point at a structure that r²SCAN relaxed in our DFT code, in a cell that a learned potential had quenched. A defect's structure is a minimum from a search about one site. It needn't be the lowest there, nor its charge the stable one. The cell has one defect for about 100 O, and a uniform background cancels any charge. Its O are matched to the perfect film's by the least movement, which also names any vacant site, and a distance from the defect is from the nearest of that site and its H. r²SCAN and LAK are meta-GGAs, and HSE06 is a screened hybrid. A quadrupole coupling, as NMR sees it, is C_Q = eQV_zz/h, where V_zz is the largest principal value in size of the electric field gradient at the nucleus, with the atoms at rest and no spin. η is that tensor's asymmetry, from 0 to 1, and near 1 the sign of C_Q means little. Q is 2.85783 for ²H, −25.58 for ¹⁷O, 772 for ¹¹⁵In, 107 for ⁷¹Ga and 122 for ⁶⁷Zn, in mb (Pyykkö, Mol. Phys. 116, 1328, 2018), the last good to 8%. The cores are frozen, so their polarisation is left out. The atoms described are any H, any hydroxyl's O, the nearest metal to any H on metal and, where electrons are trapped, the nearby metal or pair of metals whose spheres gain most s electrons in r²SCAN. Beside an H, those must also match the metals that hold the electrons in our DFT code. If that leaves no O or no metal, the most changed one is added, which is that within 4 Å whose 1s level the defect moves most, up or down. In, Ga and Zn count as bonded to O within 2.65, 2.35 and 2.5 Å, and to H within 2.45, 2.2 and 2.25, and H to O within 1.3.", "film's_making": "The film is modelled by 8 cubic, periodic and stoichiometric cells of 174 atoms, with no surface and no hydrogen of their own. A learned potential cooled each from a melt, at 10 K/ps from 1,900 to 700 K, at no pressure. r²SCAN relaxed the cells to zero pressure, though a cube keeps a shear stress of about 1 GPa, and aged them: it put a vacancy (neutral, and +2) or a proton at each O, or a hydride beside each metal atom, relaxed, undid that and relaxed again, and kept any form that was over 0.04 eV lower with no O–O or metal–metal bond. A wider search can still find lower ones. A sputtered or ALD film isn't made so, and its structure may differ.", "known_errors": "Against PySCF's r²SCAN with all electrons in 11 small molecules, the gradients at In, Ga and Zn were on average 10 to 12% too small with the usual potentials, and 2 to 4% with semicore ones, which free the next s and p shells. With either they were about 4% too small at O, and 3% too large at H. In four cells of amorphous InGaZnO₄, semicore potentials raised In's by 10%, Ga's by 9% and Zn's by 4%. No value here is corrected for that. In five defects' cells with the usual potentials, a cutoff of 600 eV or four k-points moved an element's in r²SCAN by under 1% on average. No larger cell was tried, and no second code has repeated a film.", "lab_check": "Against seven measured couplings of Zn, Ga and O in crystalline oxides and hydroxides, r²SCAN's median miss was 20%, which misses our bar of 15%, LAK's 20% and HSE06's 18%. r²SCAN's were 20 to 26% too small at three Ga, 43% at the one Zn, and up to 17% too large at three O. With semicore potentials, which we tried afterwards, its median miss was 18%. We found none at In or H, or in a film.", "series": "Quadrupole couplings: single H atoms in oxygen vacancies in amorphous In–Ga–Zn oxide (In:Ga:Zn = 1:4:1)", "cell": {"name": "cell 7, site 161", "atoms_with_no_defect": "In12 Ga48 Zn12 O102", "side_Å": 12.89, "film's_density_g/cm³": 5.53}, "charge": "+1", "hydrogen_is": "H on metal", "metals_about_the_vacant_site_in_the_perfect_film": "InGaZn2", "atoms_within_4_Å_of_the_defect_or_described_below,_by_their_numbers_in_this_cell,_xyz_in_Å": "the vacant site: -0.18 -0.47 0.36; H 173: 0.00 0.00 0.00; Zn 62: 0.50 1.06 1.24; Zn 71: -1.66 0.57 -0.33; O 152: 0.65 -2.13 1.36; In 10: 1.22 -1.87 -0.62; O 102: -2.37 -0.67 1.06; Ga 35: -1.07 -1.99 2.07; O 141: -0.52 2.56 0.37; O 94: -1.64 -0.33 -2.09; O 110: 1.14 1.54 -1.98; O 101: 2.28 1.73 0.72; O 124: 0.46 0.61 3.09; Ga 20: 2.69 1.13 -1.03; O 85: 2.97 -0.64 -0.68; Ga 53: 0.23 2.99 -1.29; In 3: -0.07 0.25 -3.27; O 139: 1.22 -1.40 -2.72; O 162: -0.25 -3.17 -1.54; O 119: -2.17 -3.21 0.81; O 136: -1.80 -0.98 3.47; O 90: -3.02 1.77 -0.95; Ga 23: -3.51 -1.92 0.27; O 93: 2.92 -0.81 2.28; Ga 33: -3.21 0.15 2.64; Ga 50: 2.68 -2.64 1.83; Ga 43: -1.22 -4.24 -0.43", "nuclei": [{"nucleus": "²H of atom 173", "is": "an H on metal", "neighbours_(and_how_many_O_each_metal_has)": "Zn at 1.71 Å (3 O), Zn at 1.79 Å (4 O), In at 2.32 Å (5 O); nearest O at 2.61 and 2.64 Å", "C_Q_MHz": {"r²SCAN": -0.038, "LAK": -0.039, "HSE06": -0.04}, "η": {"r²SCAN": 0.4, "LAK": 0.39, "HSE06": 0.38}}, {"nucleus": "¹⁷O of atom 119", "is": "the most changed O within 4 Å", "neighbours_(and_how_many_O_each_metal_has)": "Ga at 1.87 Å (4 O), Ga at 1.94 Å (4 O), Ga at 2.07 Å (5 O), In at 2.43 Å (6 O)", "from_the_defect_Å": 3.42, "in_the_perfect_film": "Ga at 1.82 Å (4 O), Ga at 1.84 Å (4 O), Ga at 2.01 Å (6 O)", "moved_from_there_Å": 0.64, "in_the_perfect_film_in_r²SCAN": {"C_Q_MHz": 4.97, "η": 0.41}, "C_Q_MHz": {"r²SCAN": 2.42, "LAK": 2.28, "HSE06": 2.48}, "η": {"r²SCAN": 0.72, "LAK": 0.7, "HSE06": 0.76}}, {"nucleus": "⁶⁷Zn of atom 62", "is": "the nearest metal to an H on metal", "neighbours": "O at 1.91, 1.97 and 2.01 Å; H at 1.71 Å; nearest metal Zn at 2.71 Å", "from_the_defect_Å": 1.71, "in_the_perfect_film": "O at 1.88, 1.96, 1.96 and 1.97 Å; nearest metal Zn at 2.86 Å", "moved_from_there_Å": 0.12, "in_the_perfect_film_in_r²SCAN": {"C_Q_MHz": 14.8, "η": 0.46}, "C_Q_MHz": {"r²SCAN": -17.1, "LAK": -17.4, "HSE06": -17.7}, "η": {"r²SCAN": 0.9, "LAK": 0.9, "HSE06": 0.9}}], "other_atoms_within_4_Å": {"columns": "the atom (and its neighbours), its distance from the defect in Å, C_Q in MHz in the perfect film in r²SCAN, the same here in r²SCAN, LAK and HSE06, and η here in r²SCAN", "rows": ["Zn 71 (4 O and 1 H, was 5 O) 1.79 -29.1 -19.4 -19.7 -20.1 0.69", "O 152 (InGa2, was InGa3) 2.12 2.48 5.36 5.08 5.52 0.71", "In 10 (5 O and 1 H, was 6 O) 2.21 117 258 256 274 0.44", "O 102 (Ga3Zn) 2.31 -2.31 1.38 1.32 1.42 0.57", "Ga 35 (5 O, was 6 O) 2.46 -9.3 -17.8 -18.0 -18.6 1.00", "O 141 (Ga2Zn2) 2.64 4.45 4.38 4.16 4.56 0.33", "O 94 (InGaZn) 2.68 3.92 4.28 3.97 4.44 0.74", "O 110 (InGa2) 2.76 5.33 5.66 5.29 5.87 0.30", "O 101 (Ga2Zn) 2.95 3.49 3.79 3.47 3.93 0.74", "O 124 (Ga2Zn2) 3.01 -1.56 -2.55 -2.48 -2.57 0.64", "Ga 20 (4 O) 3.09 12.1 11.5 11.7 11.8 0.15", "O 85 (InGaZn) 3.11 4.71 4.95 4.68 5.11 0.29", "Ga 53 (4 O) 3.26 -4.3 -5.7 -5.8 -5.8 0.62", "In 3 (6 O) 3.28 250 257 256 268 0.91", "O 139 (In2Ga2) 3.29 -2.86 -2.47 -2.43 -2.52 0.83", "O 162 (InGa2) 3.31 4.95 5.03 4.59 5.30 0.59", "O 136 (Ga3, was Ga3Zn) 3.55 -3.04 5.17 4.92 5.30 0.70", "O 90 (InGaZn) 3.63 5.57 5.55 5.12 5.74 0.27", "Ga 23 (4 O) 3.63 20.7 28.4 28.5 29.7 0.23", "O 93 (Ga3) 3.67 6.08 5.81 5.62 5.90 0.67", "Ga 33 (5 O) 3.85 21.5 -8.6 -8.8 -8.8 0.94", "Ga 50 (5 O) 3.88 -14.3 13.4 13.6 13.9 0.97", "Ga 43 (4 O) 4.00 4.5 7.8 7.8 8.1 0.51"]}, "run_times": ["r²SCAN ground state, with core levels and field gradients, in VASP, 2 runs (174 atoms): 649 to 881 s each on 16 vCPUs (AMD EPYC, Intel Xeon).", "LAK ground state, with core levels and field gradients, in VASP (174 atoms): 877 s on 16 vCPUs (Intel Xeon).", "HSE06 ground state, with core levels and field gradients, in VASP (174 atoms): 3,401 s on 16 vCPUs (Intel Xeon)."]}